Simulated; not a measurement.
{"formula": "Sr4CuFe3O12", "space_group": "Im-3m", "property": "magnetic moments under pressure", "method": {"name": "r²SCAN+U (U = 2.5 eV on Fe), from cells of slightly less and more volume with the shape and atoms relaxed, at 0 K", "program": "dft", "known_error": "In our tests of r²SCAN on three strongly magnetic metals, the net moment's fall with pressure was within 12% of the measured one in two of them, but three times too small in YFe₂, and in 29 crystals whose d ln m/d ln V was 1 or more, another meta-GGA found no magnetic order in half, and typically differed by a factor of two in the rest."}, "notes": ["The remaining notes are on the crystal's structure and ground state.", "r²SCAN binds monovalent Cu in oxides too weakly against divalent Cu and the metal, by about 0.1 eV for each Cu atom in our test against measurement. So it makes Cu₂O unstable against CuO and Cu, though the real one is stable.", "r²SCAN+U can choose the wrong magnetic order, or give one to a crystal that really has none."], "caution": "The crystal's structure or ground state is in some doubt; see the notes after the results.", "structure": {"cell": {"a": 7.676}, "sites": [["Sr", "8c", 0.25, 0.25, 0.25], ["Cu", "2a", 0, 0, 0], ["Fe", "6b", 0, 0.5, 0.5], ["O", "12d", 0.25, 0, 0.5], ["O", "12e", 0.2558, 0, 0]], "relaxed_in": "r²SCAN+U (U = 2.5 eV on Fe)", "starting_structure": "a calculated one from the Alexandria database"}, "values": {"log_moment_slope_with_log_volume": null, "hydrostatic_bulk_modulus_GPa": null}, "ground_state": {"method": "r²SCAN+U", "program": "dft", "energy_above_hull_meV_per_atom": 39, "magnetic_order": "ferrimagnetic"}, "notes_on_the_results": {"notes": ["The moments end in another state, even with no strain, so the numbers that follow may be far off, and don't count as results. With 2% less and more volume (steps of 0.02 in ln V), and the shape and atoms relaxed, in the same magnetic order, the pressure changes by +3.16 and −2.59 GPa, which is a bulk modulus of 144 GPa. The integral of the spin density's size, which is 0.64 μB per atom, changes by −1.80% when squeezed and by +4.14% when stretched. Those make no single slope, as where the spin state changes. The squeezed side alone gives a d ln m/d ln V of 0.90 and the stretched side 2.07, and neither counts as a result.", "The remaining notes are on the crystal's structure and ground state.", "The crystal comes out as a metal with its U, which suits insulators: a U favours moments, and an order of charges or orbitals that would open a gap can be missed."]}, "run_times": {"this_property": ["r²SCAN+U relaxation in a fixed cell, 3 runs (20 atoms, 8×8×8 k-mesh, spin-polarised): from 24 s (4 steps) to 1.8 min (8 steps) on 16 vCPUs (AMD EPYC), summing to 2.8 min."]}}